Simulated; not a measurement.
{"formula": "RbTi2Br9", "space_group": "P2/c", "property": "point defect", "of": {"defect": "Tb on Rb's site"}, "method": {"name": "HSE06 supercell at one k-point, with the atoms held where r²SCAN+rVV10 left them after a search in PBEsol, and corrected for its size, with the 4f electrons of Tb held in the core, as many as Tb³⁺ has", "program": "VASP 6.6.1, with our DFT code for the band gap and the permittivities, and pydefect 0.10.1 for the correction", "known_error": "This sort of defect wasn't checked systematically, but donors' levels deeper than 0.1 eV were 0.3 eV from measured ones on average, and anion vacancies' 0.5 eV; any level at which the 4f shell of Tb gains or loses an electron is missing, and so is any charge that needs one."}, "notes": ["Charges from +2 to 0 were calculated, in a supercell of 48 atoms whose images lie 11.6 Å apart. There, at one mean-value k-point, away from Γ, VASP relaxed eleven defect structures with PBEsol, and then, with r²SCAN+rVV10, the best at each charge that the defect held. A relaxation stops, often at its first step in the second functional, once it is predicted to gain under 4 meV more in the first or 8 meV in the second, and that gain is counted. One that runs out of steps may have up to 50 meV left. The size correction (after Kumagai and Oba) uses a static permittivity of 6.6 to 10.7 by axis.", "The remaining notes are on the crystal's structure and ground state.", "The gap of a halide in r²SCAN+rVV10 is typically 25 to 35% too narrow, by our tests."], "caution": "Some of these results are doubtful; see the notes after them.", "structure": {"cell": {"a": 9.571, "b": 6.518, "c": 12.564, "beta": 113.09}, "sites": [["Rb", "2e", 0, 0.0856, 0.25], ["Ti", "4g", 0.3233, 0.245, 0.6321], ["Br", "2f", 0.5, 0.4571, 0.25], ["Br", "4g", 0.1067, 0.3985, 0.6534], ["Br", "4g", 0.2036, 0.0782, 0.0553], ["Br", "4g", 0.2944, 0.4022, 0.4541], ["Br", "4g", 0.4112, 0.0904, 0.8443]], "relaxed_in": "r²SCAN+rVV10", "starting_structure": "a guess, made by putting other elements into another crystal's structure, and relaxing or resizing it with learned potentials"}, "values": {"stable_charges": null, "transition_levels": null}, "ground_state": {"method": "r²SCAN+rVV10", "program": "our DFT code", "energy_above_hull_meV_per_atom": 5, "magnetic_order": "none"}, "notes_on_the_results": {"notes": ["VASP then ran HSE06 on three of the defect's structures and on the perfect cell, with the atoms held. Those are the states that were stable in r²SCAN or might become so, and the hybrid hasn't tested any other charge. The valence-band top is the perfect cell's highest level, moved by r²SCAN's step from its k-point to the true top, and the gap of 2.7 eV is HSE06's by our DFT code.", "Its levels in HSE06 aren't settled, since not every run finished soundly.", "Counting from the valence-band top, the study from r²SCAN+rVV10's energies, in the same gap, has (+2/+1) at 1.24 eV; (+1/0) at 2.25 eV.", "These further numbers aren't settled. By HSE06's own states, at +2 and +1, (+2/+1) lies 1.01 eV above the valence-band top."]}, "run_times": {"this_property": ["Our DFT code, r²SCAN single point (24 atoms, 12 k-points): 10 s on 4 vCPUs (Intel Xeon).", "Our DFT code, r²SCAN single point (24 atoms, 60 k-points): 14 s on 16 vCPUs (Intel Xeon).", "Our DFT code, r²SCAN single point with band energies, 4 runs (24 atoms): from 10 s (45 k-points, bands at 4 k-points) to 16 s (12 k-points, bands at 55 k-points) on 16 vCPUs, summing to 54 s.", "Our DFT code, HSE06 single point with band energies (24 atoms, 12 k-points, bands at 3 k-points): 2.4 min on 32 vCPUs (Intel Xeon).", "Our DFT code, r²SCAN DFPT Γ-point phonons, permittivity and Born charges with their ground state (24 atoms, 24 k-points, further k-points of its own for the field's response): 94 s on 16 vCPUs (AMD EPYC).", "pydefect, finite-size charge corrections, 10 runs: 2 to 3 s each on 4 vCPUs (AMD EPYC), summing to 25 s.", "Its runs, timed or not, include those on the perfect crystal, and the semilocal search for the defect's structures."]}}